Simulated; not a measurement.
{"formula": "Ba3(BO3)2", "space_group": "R-3c", "property": "quasiparticle band gap", "method": {"name": "G₀W₀ from r²SCAN, without phonons or spin–orbit coupling, but for the values that name the coupling", "program": "dft", "known_error": "In our tests on 25 oxides such as SnO₂, CaO and LaAlO₃, G₀W₀ from r²SCAN missed 12 measured band gaps by 0.4 eV on average, either way, and lay 0.3 above 13 edges of absorption."}, "notes": ["For the gap with spin–orbit coupling, each band edge is moved as the coupling moves it in r²SCAN.", "Excitons absorb light below this gap: by some tens of meV in a covalent semiconductor, by up to several tenths of an eV in an oxide, and by 1 to 4 eV where molecular ions or separate groups, such as NO₂⁻ or VO₄³⁻, hold them.", "The DFT code gives the quasiparticle levels, and our own scripts extrapolate them in plane waves and k-points and interpolate them onto a denser mesh of k-points.", "Coordinates of k are in the reciprocal axes of the conventional cell."], "caution": "Some of these results are doubtful; see the notes after them.", "values": {"band_gap_eV": 6.88, "gap_type": "indirect, but nearly direct", "valence_top_at": "zone-boundary point k = (0, 0, 1.5)", "conduction_bottom_at": "Γ", "least_direct_gap_eV": 6.92, "least_direct_gap_at": "Γ", "numerical_error_eV": 0.1, "quasiparticle_weight_at_valence_top": 0.78, "quasiparticle_weight_at_conduction_bottom": 0.86, "gap_between_the_same_states_in_r²SCAN_eV": 4.94, "gap_between_the_same_states_with_bare_exchange_eV": 14.2, "band_gap_with_spin_orbit_eV": 6.89, "least_direct_gap_with_spin_orbit_eV": 6.92}, "structure": {"cell": {"a": 9.518, "c": 13.515}, "sites": [["Ba", "18e", 0.3487, 0, 0.25], ["B", "12c", 0, 0, 0.114], ["O", "36f", 0.0059, 0.1491, 0.3864]], "relaxed_in": "r²SCAN", "starting_structure": "a calculated one from the Materials Project"}, "ground_state": {"method": "r²SCAN", "program": "dft", "energy_above_hull_meV_per_atom": 7, "band_gap_eV": 4.93, "magnetic_order": "none"}, "notes_on_the_results": {"notes": ["Other k-points, in another valley or along a flat band, lie so near an edge in energy that whether the gap is direct is too close to tell. Taken at face value, the valence band is about as high at a point near k = (0, 0, 0.86) as at the zone-boundary point k = (0, 0, 1.5).", "On 16 k-points, with the screening and the empty bands cut off at 100 eV, G₀W₀'s gap is an unconverged 6.25 eV. Extrapolating the mesh, from 8 and 16 points, changes that by 0.00 eV. Extrapolating the basis, by runs with harder PAW files and cutoffs of up to 260 eV on a coarser mesh, and by a remainder that is fitted to higher cutoffs in small cells, changes it by +0.63 eV. The numerical error is about ±0.10 eV, mostly from the basis.", "Spin–orbit coupling changes r²SCAN's gap by under 0.02 eV.", "The remaining notes are on the crystal's structure and ground state.", "The crystal lies 7 meV per atom above another structure of this formula, one from our own calculations in space group C2/c."]}, "run_times": {"this_property": ["G₀W₀@r²SCAN quasiparticle energies with their ground state, 4 runs (22 atoms): from 18 s (2 k-points, 875 bands, 100 eV screening cutoff) to 88 s (2 k-points, 1,773 bands, 165 eV screening cutoff) on 4 vCPUs (AMD EPYC), summing to 3.1 min.", "G₀W₀@r²SCAN quasiparticle energies with their ground state, 2 runs (22 atoms): 39 s (16 k-points, 875 bands, 100 eV screening cutoff) and 2.6 min (2 k-points, 3,437 bands, 260 eV screening cutoff) on 16 vCPUs (Intel Xeon).", "r²SCAN single point with band energies, 2 runs (22 atoms, 32 k-points, bands at 2 k-points): 5 to 7 s each on 4 vCPUs.", "r²SCAN+SOC single point with band energies (22 atoms, 32 k-points, with a search for the band edges over many further k-points): 41 s on 16 vCPUs (AMD EPYC).", "Together these used 76 vCPU-minutes."]}}